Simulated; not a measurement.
{"material": "amorphous Ta₅₉Al₂₂Hf₁₉ oxide", "family": "amorphous high-κ oxides", "design": {"base": "Ta", "second": "Hf", "second_percent": 19, "third": "Al", "third_percent": 22, "fourth": null, "fourth_percent": 0, "nitrogen": 0}, "nominal_atomic_percent": {"Al": 6.91, "Hf": 5.97, "O": 68.6, "Ta": 18.52}, "method": "One cell of this glass, which learned potentials quenched from the melt and DFT then relaxed. One cell's values scatter about the glass's. Springs kept the hot anions from pairing. So fast a quench leaves more disorder than a real glass has, and the composition may really crystallise or unmix. VASP then calculated the cells in r²SCAN+rVV10 at one k-point, without spin. A cell counts as relaxed if no force is over 0.15 eV/Å. A learned potential proposes how the ions follow a strain or a field, and directions in which it slides are pinned. That can leave one cell's modulus a fifth too high. The moduli are Voigt's averages, an upper bound. Neighbours are counted within 1.32 times the cation's usual distance to its three nearest anions, and their means are over the cations. The mean bond length averages each kind of bond's median. The formation energy is from the elements' crystals and molecules, whose runs had their own cutoff and k-meshes, with no correction. The electrons' responses are plain r²SCAN's. The spectrum is of independent electrons on a finer mesh, with the empty bands raised by HSE06's shift. Tauc's line is fitted where α is 30,000 to 200,000 per cm, and no gap is given where it ends well below the cells' lowest transitions. The index is at 633 nm, from ε∞ in a finite field, with that spectrum's dispersion.", "check_against_measurements": {"summary": "Against measurements on dense films and bulk glasses of oxides and oxynitrides, this method's mean error, and its root-mean-square error in a change, were: density 1% low and 5% (45 cases); Young's modulus 18% low and 21% (29 cases); index 1% high and 3% (34 cases); dielectric constant κ 3% low and 37% (76 cases); Tauc gap 13% low and 23% (31 cases, and 1 with no value). Over amorphous materials of all sorts, they were 1% high and 2% for 50 bond lengths, and 1% high and 13% for 53 coordination numbers. No formation energy or thermal conductivity was compared.", "properties": {"density": {"bar": "met", "least_change_taken_as_resolved": "12%"}, "Young's modulus": {"bar": "missed, with an error in a change of 21% (23% among films), against a bar of 11% and 64% for predicting no change", "least_change_taken_as_resolved": "26%"}, "refractive index": {"bar": "missed, with an error in a change of 4.1% among films, against a bar of 3.5% and 19% for predicting no change", "least_change_taken_as_resolved": "7%"}, "dielectric constant κ": {"bar": "missed, with an error in a change of 37% (45% among films), against a bar of 15% and 90% for predicting no change", "least_change_taken_as_resolved": "57%"}, "Tauc gap": {"bar": "missed, with an error in a change of 23%, against a bar of 9% and 39% for predicting no change", "least_change_taken_as_resolved": "26%"}, "mean bond length": {"bar": "missed, with an error in a change of 2.7% among films, against a bar of 2% and 22% for predicting no change", "least_change_taken_as_resolved": "4%"}, "mean coordination number": {"bar": "missed, with an error in a change of 13% (15% among films), against a bar of 10% and 69% for predicting no change", "least_change_taken_as_resolved": "17%"}}}, "atoms_in_the_cell": {"Al": 7, "Hf": 6, "O": 70, "Ta": 19}, "density_g_per_cm3": 7.771, "youngs_modulus_gpa": 125.89, "mean_coordination": 5.875, "mean_bond_length_angstrom": 1.981, "formation_energy_ev_per_atom": -3.196, "static_dielectric_constant": 17.496, "refractive_index": 2.085, "tauc_gap_ev": 4.632, "bulk_modulus_gpa": 116.992, "shear_modulus_gpa": 47.662, "electronic_dielectric_constant": 4.189, "hse06_gap_between_levels_at_gamma_ev": 4.581, "failures": [], "structure_from_the_learned_potential": {"cubic_cell_side_angstrom": 10.785, "positions_angstrom": {"Al": [[2.974, 1.168, 10.775], [7.942, 0.91, 6.036], [7.716, 6.444, 10.627], [3.759, 4.928, 4.244], [6.396, 1.785, 0.73], [2.405, 6.349, 8.099], [0.764, 8.673, 6.132]], "Hf": [[5.96, 10.271, 4.64], [3.391, 6.986, 1.665], [3.798, 7.809, 5.247], [2.389, 2.531, 4.877], [1.642, 4.047, 1.461], [8.064, 8.664, 7.636]], "O": [[6.769, 4.268, 5.733], [4.82, 1.339, 7.466], [2.666, 3.79, 3.141], [5.518, 4.292, 8.098], [1.903, 2.562, 0.097], [8.668, 8.447, 3.263], [9.168, 6.578, 9.668], [3.589, 8.876, 2.655], [8.174, 2.106, 0.701], [1.699, 4.705, 7.957], [2.283, 4.734, 5.391], [2.716, 0.924, 9.054], [8.024, 3.51, 3.312], [6.314, 1.537, 5.242], [8.943, 10.079, 9.328], [8.001, 10.754, 4.412], [3.184, 6.538, 3.594], [0.109, 4.514, 10.486], [2.088, 8.926, 4.851], [9.412, 10.287, 1.406], [2.662, 10.649, 1.164], [0.378, 6.928, 5.969], [9.429, 0.762, 7.169], [2.44, 2.246, 7.027], [8.824, 2.469, 5.574], [3.597, 3.457, 9.328], [8.787, 3.48, 9.32], [4.398, 0.21, 3.392], [4.433, 3.198, 5.271], [6.111, 6.207, 10.003], [3.639, 5.09, 0.7], [5.785, 7.503, 7.312], [2.136, 8.186, 0.487], [0.779, 9.717, 2.732], [10.494, 3.416, 1.958], [4.464, 9.705, 5.92], [4.719, 8.69, 0.225], [7.67, 7.849, 0.954], [1.447, 10.103, 7.314], [1.847, 1.341, 3.3], [10.32, 8.152, 0.516], [5.437, 6.891, 2.031], [3.851, 6.451, 9.11], [6.981, 8.561, 9.368], [1.309, 6.028, 1.324], [4.667, 1.046, 0.464], [0.588, 10.55, 10.101], [4.127, 9.467, 8.453], [7.374, 2.181, 7.497], [7.412, 6.137, 3.999], [10.448, 9.665, 5.108], [2.769, 0.552, 5.41], [5.936, 3.367, 0.01], [6.091, 1.886, 2.465], [10.275, 4.937, 4.171], [5.229, 4.49, 3.249], [0.483, 2.913, 5.241], [9.958, 4.417, 7.045], [1.108, 7.024, 9.059], [10.133, 8.914, 7.526], [8.206, 5.105, 0.897], [9.965, 1.219, 3.371], [6.242, 9.508, 2.663], [0.123, 2.02, 8.557], [7.193, 10.087, 6.601], [8.114, 6.945, 6.629], [2.718, 7.486, 6.839], [4.702, 5.948, 5.515], [6.722, 10.695, 0.474], [5.994, 8.067, 4.669]], "Ta": [[9.595, 10.078, 3.553], [4.887, 4.654, 10.059], [0.897, 9.469, 0.842], [0.123, 6.482, 10.464], [6.922, 7.605, 2.881], [10.659, 10.608, 8.326], [1.93, 2.952, 8.663], [5.113, 7.953, 8.993], [0.451, 5.115, 5.731], [4.76, 10.089, 1.457], [9.285, 2.803, 7.656], [6.638, 6.202, 5.707], [2.52, 10.425, 3.637], [6.257, 3.1, 3.819], [9.177, 3.62, 0.456], [5.684, 2.943, 6.874], [9.759, 2.967, 3.936], [8.193, 9.588, 0.214], [3.384, 0.131, 7.309]]}}, "structure_relaxed_by_dft": {"cubic_cell_side_angstrom": 10.753, "positions_angstrom": {"Al": [[2.968, 1.148, 10.739], [7.9, 0.924, 6.006], [7.725, 6.376, 10.612], [3.769, 4.893, 4.222], [6.412, 1.741, 0.729], [2.41, 6.298, 8.08], [0.718, 8.687, 6.118]], "Hf": [[5.943, 10.23, 4.631], [3.345, 6.991, 1.652], [3.8, 7.759, 5.224], [2.37, 2.524, 4.869], [1.666, 4.044, 1.449], [7.993, 8.622, 7.625]], "O": [[6.757, 4.226, 5.706], [4.806, 1.334, 7.454], [2.663, 3.757, 3.134], [5.539, 4.311, 8.097], [1.906, 2.543, 0.086], [8.639, 8.453, 3.216], [9.178, 6.544, 9.679], [3.531, 8.843, 2.643], [8.184, 2.075, 0.649], [1.674, 4.68, 7.872], [2.299, 4.704, 5.364], [2.724, 0.939, 9.024], [8.013, 3.517, 3.262], [6.262, 1.528, 5.237], [8.895, 10.062, 9.272], [7.956, 10.748, 4.38], [3.187, 6.504, 3.578], [0.173, 4.544, 10.455], [2.075, 8.878, 4.866], [9.444, 10.318, 1.377], [2.634, 10.583, 1.127], [0.439, 6.929, 5.99], [9.396, 0.784, 7.096], [2.415, 2.212, 7.007], [8.762, 2.489, 5.526], [3.578, 3.501, 9.268], [8.759, 3.524, 9.271], [4.367, 0.19, 3.359], [4.408, 3.182, 5.252], [6.114, 6.188, 9.99], [3.595, 5.063, 0.717], [5.827, 7.479, 7.326], [1.952, 8.111, 0.44], [0.763, 9.678, 2.737], [10.485, 3.407, 1.947], [4.452, 9.661, 5.914], [4.623, 8.603, 0.252], [7.644, 7.787, 0.956], [1.436, 10.065, 7.297], [1.818, 1.329, 3.292], [10.181, 8.25, 0.393], [5.398, 6.85, 2.041], [3.833, 6.409, 9.133], [6.934, 8.574, 9.385], [1.288, 6.023, 1.409], [4.664, 1.019, 0.456], [0.572, 10.616, 10.051], [4.107, 9.442, 8.451], [7.336, 2.163, 7.475], [7.413, 6.093, 3.991], [10.425, 9.699, 5.088], [2.783, 0.544, 5.391], [5.903, 3.324, 0.037], [6.132, 1.804, 2.47], [10.286, 4.954, 4.152], [5.216, 4.424, 3.208], [0.462, 2.909, 5.262], [9.887, 4.445, 7.001], [1.092, 6.986, 8.982], [10.067, 8.898, 7.477], [8.169, 5.046, 0.924], [9.937, 1.243, 3.346], [6.194, 9.436, 2.685], [0.097, 2.029, 8.515], [7.167, 10.059, 6.575], [8.142, 6.917, 6.604], [2.834, 7.411, 6.851], [4.718, 5.91, 5.486], [6.722, 10.608, 0.54], [6.007, 8.024, 4.68]], "Ta": [[9.561, 10.088, 3.53], [4.886, 4.644, 10.054], [0.832, 9.536, 0.834], [0.196, 6.546, 10.481], [6.906, 7.544, 2.871], [10.59, 10.602, 8.279], [1.912, 2.937, 8.646], [5.085, 7.925, 9.002], [0.476, 5.114, 5.744], [4.759, 10.052, 1.469], [9.237, 2.816, 7.595], [6.646, 6.176, 5.716], [2.488, 10.375, 3.646], [6.262, 3.063, 3.807], [9.184, 3.604, 0.421], [5.651, 2.951, 6.863], [9.748, 3.009, 3.901], [8.222, 9.504, 0.21], [3.377, 0.121, 7.28]]}}, "run_times": ["melt and quench on the learned potential PET-MAD-S 1.6 (with VASP's single points, to correct its pressure), 6 runs (102 atoms): 6,122 to 8,580 s each on 4 vCPUs (AMD EPYC, Intel Xeon).", "r²SCAN+rVV10 relaxation in VASP, 6 runs (102 atoms): 417 to 2,118 s each on 16 vCPUs (AMD EPYC, Intel Xeon).", "r²SCAN response to a field in VASP, 4 runs (102 atoms): 1,890 to 3,212 s each on 16 vCPUs (AMD EPYC).", "r²SCAN+rVV10 force constants in VASP, 4 runs (102 atoms): 664 to 920 s each on 16 vCPUs (AMD EPYC).", "r²SCAN+rVV10 elastic constants in VASP, 6 runs (102 atoms): 1,157 to 1,401 s each on 16 vCPUs (AMD EPYC, Intel Xeon).", "HSE06 levels in VASP, 4 runs (102 atoms): 234 to 467 s each on 16 vCPUs (AMD EPYC).", "r²SCAN optical spectrum in VASP, 4 runs (102 atoms): 640 to 1,152 s each on 16 vCPUs (AMD EPYC)."]}